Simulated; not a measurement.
{"formula": "Zn2Ga4Al5", "space_group": "P-1", "property": "electric field gradients and quadrupole couplings", "method": {"name": "r²SCAN", "program": "dft", "known_error": "In our tests on 74 crystals, 83 quadrupole couplings of various elements lay typically 10% from the measured ones, and within 25% four times in five, though small ones can be far off."}, "notes": ["The gradients are for atoms at rest. Vzz is the tensor's principal value of largest size. A coupling is the size of eQVzz/h, for the isotope's tabulated quadrupole moment Q (Stone, IAEA, INDC(NDS)-0833, 2021). A site's number counts its element's sites in the structure's order.", "The remaining notes are on the crystal's structure and ground state.", "The crystal's structure is within 0.1 Å of space group C2/m."], "caution": "Some of these results are doubtful; see the notes after them.", "values": {"sites": {"Zn": {"Vzz_1e21_V_per_m2": -2.37, "asymmetry": 0.54, "isotope": "67Zn", "quadrupole_coupling_size_MHz": 7.0, "highest_NQR_line_MHz": 2.0}, "Ga1": {"Vzz_1e21_V_per_m2": -4.58, "asymmetry": 0.04, "isotope": "69Ga", "quadrupole_coupling_size_MHz": 18.9, "highest_NQR_line_MHz": 9.46}, "Ga2": {"Vzz_1e21_V_per_m2": 3.21, "asymmetry": 0.97, "isotope": "69Ga", "quadrupole_coupling_size_MHz": 13.3, "highest_NQR_line_MHz": 7.62}, "Al1": {"Vzz_1e21_V_per_m2": -0.72, "asymmetry": 0.59, "Vzz_axis": "towards a neighbouring Zn", "isotope": "27Al", "quadrupole_coupling_size_MHz": 2.54, "highest_NQR_line_MHz": 0.72}, "Al2": {"Vzz_1e21_V_per_m2": -0.77, "asymmetry": 0.39, "Vzz_axis": "at 24° to its shortest bond (to Zn)", "isotope": "27Al", "quadrupole_coupling_size_MHz": 2.73, "highest_NQR_line_MHz": 0.797}, "Al3": {"Vzz_1e21_V_per_m2": -0.24, "asymmetry": 0.33, "Vzz_axis": "at 40° to its shortest bond (to Ga)", "isotope": "27Al", "quadrupole_coupling_size_MHz": 0.841, "highest_NQR_line_MHz": 0.247}}}, "structure": {"cell": {"a": 2.924, "b": 4.823, "c": 13.843, "alpha": 97.2, "beta": 84.34, "gamma": 107.65}, "sites": [["Zn", "2i", 0.1082, 1.022, 0.806], ["Ga", "2i", 0.3168, 0.5453, 0.9091], ["Ga", "2i", 0.3637, 0.298, 0.5614], ["Al", "1a", 0, 0, 0], ["Al", "2i", 0.1377, 0.5415, 0.2682], ["Al", "2i", 0.3842, 0.1228, 0.3607]], "relaxed_in": "r²SCAN", "starting_structure": "a calculated one from the Alexandria database"}, "ground_state": {"method": "r²SCAN", "program": "dft", "energy_above_hull_meV_per_atom": 93, "magnetic_order": "none"}, "notes_on_the_results": {"notes": ["At Al2, a coarser mesh of k-points changes the gradient by 7%.", "At Al3, a coarser mesh of k-points changes the gradient by 9%.", "By Löwdin's projections, Al1's p orbital along the axis of Vzz holds 0.84 electrons, and the two across it 0.64 each on average; Al2's p orbital along the axis of Vzz holds 0.87 electrons, and the two across it 0.69 each on average; Al3's p orbital along the axis of Vzz holds 0.66 electrons, and the two across it 0.74 each on average. These counts move charge from anions to cations, so they compare only between sites with like neighbours, and to about 0.03 electron. In our tests such counts followed large changes of a gradient, but not always those of about 10%.", "At Zn, Ga1 and Ga2, a coarser mesh of k-points may change the gradient by up to a quarter, or by 0.04 × 10²¹ V/m² where it is small.", "Where the asymmetry is near 1, Vzz's sign and axis say little.", "The remaining notes are on the crystal's structure and ground state.", "The crystal's relaxation moved far from the starting structure."]}, "run_times": {"this_property": ["r²SCAN single point with electric field gradients, 2 runs (11 atoms): 13 s (540 k-points) and 29 s (1,144 k-points) on 16 vCPUs (AMD EPYC).", "r²SCAN single point (11 atoms, 540 k-points): 27 s on 16 vCPUs (AMD EPYC).", "Together these used 18 vCPU-minutes."]}}